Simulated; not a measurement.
{"formula": "BiRhO3", "space_group": "C2/m", "property": "spin–orbit splittings at the band edges", "method": {"name": "r²SCAN with spin–orbit coupling", "program": "dft", "known_error": "In our tests on 11 semiconductors with no atom heavier than tellurium, r²SCAN's split-off energies were typically 5% under the measured ones (in Carrier and Wei, arXiv:cond-mat/0403409), while its gaps are usually too narrow, and its spin splittings have had only one test against measurement (Sakano et al., arXiv:1205.3005)."}, "notes": ["The bands, and so the gap, were made self-consistent with spin–orbit coupling, with no atom moved.", "The crystal has an inversion, which with time reversal keeps every level twofold, so no band's spins are split.", "Coordinates of k are in the reciprocal axes of the conventional cell."], "caution": "The crystal's structure or ground state is in some doubt; see the notes after the results.", "values": {"r²SCAN_gap_without_the_coupling_eV": 0.47, "r²SCAN_gap_with_the_coupling_eV": 0.47, "valence_top_at": "zone-boundary point k = (0.5, 0.5, −0.5)", "conduction_bottom_at": "near k = (0.86, 0, −0.32)", "valence_spin_splitting_meV": 0, "valence_spin_splitting_coefficient_α_eV_Å": 0, "conduction_spin_splitting_meV": 0, "conduction_spin_splitting_coefficient_α_eV_Å": 0}, "measured": ["Measured on BiRhO3 (Pnma): band gap 1.3 eV (powder, diffuse reflectance)."], "structure": {"cell": {"a": 10.125, "b": 4.041, "c": 6.602, "beta": 102.3}, "sites": [["Bi", "4i", 0.1123, 0, 0.3421], ["Rh", "4i", 0.3644, 0, 0.0849], ["O", "4i", 0.1583, 0, 0.9792], ["O", "4i", 0.3221, 0, 0.3766], ["O", "4i", 0.4259, 0, 0.8163]], "relaxed_in": "r²SCAN", "starting_structure": "a calculated one from the Alexandria database"}, "ground_state": {"method": "r²SCAN", "program": "dft", "energy_above_hull_meV_per_atom": 42, "magnetic_order": "none"}, "notes_on_the_results": {"notes": ["Without the coupling, neither edge is a threefold level that lies clear of the other bands, so no split-off energy is given.", "The remaining notes are on the crystal's structure and ground state.", "Another structure of this formula, one built by analogy with a form of CaRhO₃, in space group Cmcm, lies 42 meV per atom below the crystal.", "Another structure of this formula, one from the Materials Project in space group Pnma, lies 17 meV per atom below the crystal.", "In r²SCAN, a gap as narrow as this crystal's is often half the real one, or less."]}, "run_times": {"this_property": ["r²SCAN+SOC single point with band energies (10 atoms, 120 k-points, with a search for the band edges over many further k-points): 10 s on 16 vCPUs (AMD EPYC)."]}}